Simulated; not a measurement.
{"film": "CuAl2", "face": "θ-CuAl₂(101)", "precursor": "[CuI]3", "co_reactants": ["Al(CH3)3", "H2"], "about": "A calculated cycle of thermal atomic layer deposition (ALD), in growth on one face of the film itself, so it says nothing of nucleation on another material. Its values are calculated, and use a measurement only where they say so. The precursor and the process may never have been tried, and volatility wasn't calculated. * marks an adsorbed species, (g) a gas and (s) a solid. Formulas show which atoms are joined, and no multiple bonds.", "caveat": "In rev-vdW-DF2's tests of this slab with Cl, CO and an adatom, a finer k-mesh than the energies' moved an energy of adsorption by up to 0.03 eV (2.5%), a wider cell (where the site was the same) by 0.01 eV (1.1%), and more held layers by 0.11 eV (10.4%), where the percentages are of those energies' mean size. By rev-vdW-DF2's static energies this ending would take up more Al even at the film's Al-poor limit, so a lone fragment here binds to a face that would probably be partly covered. The film is taken to be this form of the crystal, though it may grow in another, or be amorphous.", "series": ["Thermal ALD on θ-CuAl₂(101) with Al(CH3)3 and then H2, in which the metal's precursor changes", "Thermal ALD on θ-CuAl₂(101) from [CuI]3, in which the co-reactant changes", "Thermal ALD from [CuI]3 and Al(CH3)3 and then H2, in which the film or its face changes"], "conditions": "[CuI]3 at 10 Pa for 2 s, then Al(CH3)3 at 100 Pa for 10 s, then H2 at 100 Pa for 10 s, each followed by 5 s in vacuum. Single CuI units are in equilibrium with larger molecules, which are taken to land as such units with no barrier. Single Al(CH3)3 units are in equilibrium with larger molecules, which are taken to land as such units with no barrier.", "method": {"slab": "The slab was cut from the crystal at rev-vdW-DF2's lattice (a = 6.044, c = 4.870 Å), and is 6.3 Å thick, with its lowest 42% of atoms held and Al and Cu outermost. In rev-vdW-DF2 its surface energy is 20% above that of the lowest face that was tried, (001), at chemical potentials midway between those of the film's equilibria with its two neighbouring solids.", "dft": "Plane-wave PAW DFT in our DFT code. Each adsorbed fragment and each step was calculated alone on a slab about 11 to 14 Å wide. Learned potentials proposed poses and paths, and rev-vdW-DF2 gave the structures and the adsorbates' harmonic vibrations. r²SCAN+rVV10, optB88-vdW and RPBE are single points on those. optB88-vdW is close kin to rev-vdW-DF2, so their agreement shows little. RPBE has no dispersion, and can leave a molecule unbound on those structures, which acts as a false barrier to its landing, so its kinetics means little for bulky precursors.", "network": "The steps were listed by rule: the loss of each ligand, the scissions of small fragments, chosen transfers of H and of ligands, and the ways to volatile products. A step outside that list may be faster. A metal complex or silane that any of our cycles doses is taken only in the pose in which it lands, even where a step makes it on the face. Some have a form that is lower by 0.2 to about 2 eV, so such a step can be far too slow. No step here joins C* to C2*, which can matter. The co-reactant by itself runs on all this cycle's steps, which depend on the precursor's ligands, so its own deposit, and whether growth counts as self-limited, can differ greatly between cycles on one face.", "rates": "Harmonic transition-state theory, on the adsorbates' own modes less a saddle's lowest, with those under 50 cm⁻¹ raised to that, and ideal gases with their full entropy. There's no tunnelling, and equivalent paths count once. Diffusion and a molecule's landing in its adsorbed state are assumed to have no barrier. An atom joins or leaves a solid, with no barrier, as a bare adatom. On a flat face a lone one usually lies well above the solid, so the last ligand may leave more easily at a real step or island. A metal atom can also do so with one of the face's O, as at a kink, and in a further run with one halogen. Either can give etching, which may or may not be real. Where DFT's layers of a compound film's own elements, or of Al or Zn, gather into islands, atoms also pass straight between those and the solids, which can speed etching as well as growth, though a step's values are a lone adatom's. Other atoms first have to leave theirs.", "simulation": "Our own mean-field rate equations, with 15 sites a nm² and nothing fitted to measurements, ran from the clean face for up to 100 cycles. Residues can go on building up for thousands, so even a growth that isn't marked as still changing may later fall, or stop. By-products never return, one with a metal, Si or B but no C or H leaves no faster than its vapour pressure in that functional allows (where it isn't also a reactant, and the calculated solids and 100 Pa of O2 can make it up; RPBE's is often many powers of ten above the others', and can give false etching), and the face keeps its structure. In a cycle, residues stay on top and block the face, and a solid that their chemical potentials favour is only noted. The precursor was also run by itself, on the steps that all its cycles on this face share, and once more with its metal's carbides, nitrides, oxides and phosphides free to grow and one atomic layer of the film within reach. Any carbon of its own can also become graphite, with no barrier, in a third such run, and in no other. In those three its own O, and its N except on a nitride, are crowded as its other fragments are. No other solid has a surface of its own, so the model can miss the growth of an oxide that ends a real window. The cycles ended sooner only where they repeated exactly, or were very slow to integrate. Any others are marked as still changing if their deposit varied by over 5% plus 0.005 atoms a nm² in the last 30, unless they swing. A swing's mean can depend on the time steps. The metal and each calculated compound of the film's two elements can grow, with no barrier to nucleation or to mixing, though a bare metal atom reaches a compound only through its pure solid, and one atomic layer of the earlier film can react in each cycle, or in the whole of a reactant's run by itself. Many windows rest on that depth. Bare foreign adatoms that are under 1e-20 a site name no solid, unless the face also holds islands of them, or bare carbon chains.", "crowding": "A fragment's binding weakens as in DFT's layers of it, or of one with the same two or more atoms other than H, and steeply beyond the densest, which a small cell can make too sharp for a large ligand. Any other, and NH3, is raised by the layer's spreading pressure times its van der Waals footprint, and if it's volatile by at most its binding. Any attraction in DFT's layers is left out, unless single atoms gather into islands. A gas with a calculated vapour pressure counts as volatile above 1e-4 Pa, a sharp switch that can itself start or stop the growth. Only this cycle's own layers lend their curves, so another cycle on this face may crowd the same fragment differently. A molecule that may lie on top of the layer takes almost no room, so one that evaporates slowly can pile up past a layer. A metal complex's saddle is raised as its reactants are, and any other by the mean of its two sides. There are no hydrogen bonds between unlike species, so NH3 and H2O are hindered too much. In 5678 of our rev-vdW-DF2 calculations of a fragment or a saddle in a layer of another, made after this rule was chosen, the mean rise was 0.52 eV, and 0.80 eV by this rule, whose mean error was 0.50 eV (77% of the rises' mean size). 40% of those layers were of O, CO, Cl or F, and 75% on pure metals. A full layer can jam, since a step's products need their whole size in it, which can give a false lack of growth. Growth can be very sensitive to those sizes: making one residue 7% smaller cut one cycle's a hundredfold, and giving fragments that differ only in H their own sizes, in place of one, moved some onsets by over 200 K, in several functionals alike. The model also assumes that H crowds only H, that bare metal atoms crowd only each other, that a co-reactant's own O, N, halogen, Si, B, Al or Zn species crowd only each other (but for O beside a halide or oxide precursor), and that all the rest crowd each other. In DFT's layers those groups do crowd each other. The assumption stands in for a real layer's defects and for reactions on top of it, so the groups' amounts can add up to more than a real face holds. One further run has a single group."}, "checks_against_measurements": ["This model missed our pass mark against published processes (70% of each outcome right, and temperatures within 50 K, better than guessing their median and 75% in order). So did an earlier version, whose cases guided its changes. It ran at its own doses, on flat faces, and is fitted to no case, but wasn't built blind to any. Growth counted, self-limited or not, at any temperature that the paper tried, unless one foreign solid stayed favoured. The figures are rev-vdW-DF2's. Its new cases are too few for a pass. Of 6 processes that grew the metal, it grew it in 3, but all of those are just old cases with one more dose. In 6 that grew an oxide or a nitride, it grew no metal, but nothing else either. For 7 precursors, its temperatures of decomposition were a mean 219 K from the published ones (42% of the absolute temperature; +162 K with its sign), or 120 K (23%; +40 K) if their carbon can become graphite, against 85 K for guessing their median. Many of the published ones are only upper bounds, and one is disputed. On the old cases, which are no test of the changes, it grew the metal in 19 of the 24 that did (RPBE in 4, and rev-vdW-DF2 in 2 if every adsorbate crowds every other), and wrongly in 3 of the 11 that didn't. It was off by 78 K (16%; +58 K) in 18 lowest reported temperatures of growth, against 47 K for guessing, and by 267 K (50%; +255 K) in 8 of decomposition, or 126 K (24%; +37 K) with graphite, against 86 K. Temperatures outside 50 to 650 °C count as those ends, and without graphite 9 of the 15 precursors didn't decompose below 650 °C. Most of the processes that grew the metal burn the ligands of Ru, Rh or Ir, and none confirms the model's growth from a chloride, or of a silicide or an aluminide.", "The model also missed our pass mark on published processes for Co, Cu, Ni, Pt, W and four nitrides, with no silicide or aluminide among them. They were listed beforehand, but the model was then changed after runs on closely related cycles, and a few weren't calculated. In rev-vdW-DF2 it grew the metal in 13 of 15 that did (7 if every adsorbate crowds every other, and 4 in RPBE), though two of those were only a Cu precursor's own decomposition. The count stayed at 13 until more of nitrogen's steps were added, which made it 14, but that came after these results had been seen, so the gain is no test. It grew the metal in just 2 of 12 more that had been set aside as poorer tests. It grew a conducting nitride in 2 of 10 that did, and only from 450 °C. Of 28 that gave an oxide, another nitride or nothing, it wrongly grew the conductor in 11 (4 with that crowding), and nothing in 14. With O₂ or O₃ as the only co-reactant, all 12 processes of Co, Cu, Ni and W really gave oxides, but it gave the metal in 7. It was off by a mean 122 K (23% of the absolute temperature; +89 K with its sign) in 11 lowest reported temperatures of growth, most of all on the nitrides, against 79 K for guessing their median. In 11 temperatures of decomposition, many only bounds and none on Cu or Ni, it was off by 264 K (51%; +264 K), or 135 K (26%; +84 K) with graphite, against 66 K. Those figures count as 650 °C the 2 that didn't grow below that, and the 7 that didn't decompose (1 with graphite).", "Against the tabulated enthalpies of 26 whole reactions of 12 precursors (halides, carbonyls and RuO₄), for each molecule of precursor, the mean absolute error was 1.57 eV (47% of the mean size) in rev-vdW-DF2, 1.59 (47%) in r²SCAN+rVV10, 1.94 (57%) in optB88-vdW and 1.76 (52%) in RPBE. Every one was too far uphill in every method, so the methods' spread doesn't show this error. VASP repeated three of them in all but RPBE, and was a further 0.05 to 0.36 eV uphill (2% to 13% of the error). In rev-vdW-DF2, 93 differences between them of over 0.3 eV (5.1 on average) were 15% off, and 95% had the right sign. So rev-vdW-DF2 missed our pass mark (0.5 eV and 15%). For 3 that burn two precursors' ligands, the mean absolute error was 5.53 eV (8.9% of the mean size) in rev-vdW-DF2, 4.46 (7.1%) in r²SCAN+rVV10, 5.67 (9.1%) in optB88-vdW and 4.88 (7.8%) in RPBE. So rev-vdW-DF2 missed our pass mark (the same).", "Against 15 barriers of small molecules on Ru, Rh, Ir and NiAl, derived from measurements (three are those of functionals that match molecular beams, one of them RPBE), the mean absolute error was 0.41 eV (46% of the mean size) in rev-vdW-DF2, 0.50 (55%) in r²SCAN+rVV10, 0.35 (39%) in optB88-vdW and 0.16 (18%) in RPBE. On average rev-vdW-DF2 put the 7 from the gas 0.56 eV (77%) too low, the 5 splittings on the surface 0.29 eV (31%) too low and the 3 recombinations 0.28 eV (22%) too high. In rev-vdW-DF2, 29 differences between them of over 0.2 eV (0.87 on average) were 58% off, and 86% had the right sign. So rev-vdW-DF2 missed our pass mark (0.2 eV and 25%, with differences under 50% off and 85% right in sign). RPBE met it. Trends between faces are barely tested. No measured case had a halogen, a precursor or a large ligand, or was on Mo or a silicide.", "Against 9 binding energies of H, O and small molecules on Ru, Rh and Ir, derived from measurements, the mean absolute error was 0.33 eV (29% of the mean size) in rev-vdW-DF2, 0.49 (43%) in r²SCAN+rVV10, 0.33 (29%) in optB88-vdW and 0.29 (25%) in RPBE. In rev-vdW-DF2, all of them were too strong. RPBE's error is mostly that of NH₃ and two alkanes, which it binds too weakly or not at all. In rev-vdW-DF2, 7 differences between them of over 0.2 eV (0.61 on average) were 25% off, and 100% had the right sign. So rev-vdW-DF2 missed our pass mark (0.2 eV and 25%, with differences under 50% off and 85% right in sign). Trends between faces are barely tested. No measured case had a halogen, a precursor or a large ligand, or was on Mo or a compound."], "this_network": {"fragments": 44, "steps": {"with a saddle": 65, "with no saddle on their lowest proposed path": 1, "with an estimated top": 3, "dropped, since a fragment of theirs falls apart by itself": 1}, "layers": 10}, "how_steps_are_given": "Each functional's list is the reaction energy and the barrier (electronic, in eV), and log10 of the rate constant per second at 200, 300 and 400 °C. All are for the bare face, and count from reactants that lie apart, so crowding changes them. A rate is the constant times each reactant's coverage, and a landing's is for one site at its dose's pressure. The bonds and the prefactor are rev-vdW-DF2's, and the prefactor goes with the electronic barrier at 300 °C. The lists of fastest steps rank only scissions, chosen transfers and desorption, and not additions or most other reverse steps, which may be faster.", "cycle": {"simulation": "rev-vdW-DF2's at 50 °C", "outcome": "self-limited growth, off the film's composition, with solid C favoured", "its last cycle's balance for each Cu atom, to two figures, without traces but with side reactions, which an endless supply of gas can make huge": "0.14 [Al(CH3)3]2(g) + 0.7 Al(CH3)3(g) + 0.32 [CuI]3(g) → Cu(s) + 0.99 Al(CH3)2I(g) + 0.99 CH3(g)", "doubt": "For its gases to leave at 50 °C, the model's crowding has to weaken their binding: CH3's by at least 1.0 eV. On a real face they may stay, or react in another way.", "route": "One closed route along that cycle's net flows, for one unit of Cu. Others run beside it, so its net reaction needn't be the balance. On balance this route takes up no H2.", "net": {"reaction": "Al(CH3)3(g) + 1/3 [CuI]3(g) → Cu(s) + Al(CH3)2I(g) + CH3(g)", "electronic energy, and free energy at 200, 300 and 400 °C with each gas at 1 bar, in eV": {"rev-vdW-DF2": [0.82, 0.35, 0.26, 0.18], "r²SCAN+rVV10": [0.52, 0.04, -0.05, -0.13], "optB88-vdW": [0.82, 0.35, 0.26, 0.18], "RPBE": [0.97, 0.5, 0.41, 0.33]}, "agreement": "The functionals disagree on the sign at 300 °C, where they differ by up to 0.46 eV, or 188% of its mean size.", "by_other_methods": {"about": "Enthalpy at 298 K, partly from measurement. The gases and the solid's free atoms are in each method, in Gaussians, with rev-vdW-DF2's vibrations. The atoms condense by their elements' measured enthalpies of sublimation (CRC Handbook, 2000), and a compound forms from its elements in rev-vdW-DF2. It has no spin–orbit coupling, whose lowering of a heavy atom would put deposition further downhill. No rate or simulation uses it. Against the tabulated enthalpies of 12 reductions of gaseous halides and oxides by H₂, the mean absolute error was 0.46 eV (20% of the mean size) in ωB97M-V, 0.55 (23%) in ωB97M(2) and 0.35 (15%) in CCSD(T). So ωB97M-V missed our pass mark (0.5 eV and 15%). On the 26 reactions by which the slabs' methods were checked, the mean absolute error was 0.72 eV (21% of the mean size) in ωB97M-V, 0.85 (25%) in ωB97M(2) and 0.32 (9.4%) in CCSD(T). On the 3 that burn ligands, the mean absolute error was 1.68 eV (2.7% of the mean size) in ωB97M-V, 1.68 (2.7%) in ωB97M(2) and 0.32 (2.1%) in CCSD(T) (on the 1 that gave a value). No scored case had Rh or Ir.", "enthalpy_at_25_°C_eV": {"CCSD(T)": 1.08, "ωB97M-V": 0.96, "ωB97M(2)": 1.17}}}, "doses": [{"dose": "[CuI]3", "sum": "1/3 [CuI]3(g) + CH3* → Cu(s) + CH3(g) + I*", "steps": [{"step": "[CuI]3(g) → 3 CuI*", "times": "1/3", "rev-vdW-DF2": [-4.59, 0.0, 3.5, 3.5, 3.5], "r²SCAN+rVV10": [-5.46, 0.0, 3.5, 3.5, 3.4], "optB88-vdW": [-4.44, 0.0, 3.5, 3.5, 3.4], "RPBE": [-3.01, 0.0, 3.5, 3.5, 3.5]}, {"step": "CuI* → Cu* + I*", "rev-vdW-DF2": [-0.1, 0.03, 11.8, 11.8, 11.9], "r²SCAN+rVV10": [-0.11, 0.05, 11.6, 11.7, 11.8], "optB88-vdW": [-0.11, 0.02, 11.9, 11.9, 12.0], "RPBE": [-0.14, 0.03, 11.8, 11.9, 11.9], "bonds_at_the_saddle": "Cu–I 3.33 Å", "log10_prefactor": 12.1}, {"step": "CH3* → CH3(g)", "rev-vdW-DF2": [2.19, 2.19, -6.5, -2.7, 0.0], "r²SCAN+rVV10": [2.18, 2.18, -6.4, -2.6, 0.1], "optB88-vdW": [2.18, 2.18, -6.4, -2.6, 0.0], "RPBE": [1.79, 1.79, -2.3, 0.8, 2.9], "log10_prefactor": 16.6}, {"step": "Cu* → Cu(s)", "reaction_energy_eV": {"rev-vdW-DF2": 0.0, "r²SCAN+rVV10": 0.02, "optB88-vdW": -0.02, "RPBE": 0.13}}]}, {"dose": "Al(CH3)3", "sum": "Al(CH3)3(g) + I* → Al(CH3)2I(g) + CH3*", "steps": [{"step": "Al(CH3)3(g) → Al(CH3)3*", "rev-vdW-DF2": [-0.87, 0.0, 5.0, 4.9, 4.9], "r²SCAN+rVV10": [-1.08, 0.0, 5.0, 4.9, 4.9], "optB88-vdW": [-0.9, 0.0, 5.0, 4.9, 4.9], "RPBE": [-0.03, 0.0, 0.4, 0.5, 0.7]}, {"step": "Al(CH3)3* → Al(CH3)2* + CH3*, with no saddle by assumption", "note": "Many starts of Al(CH3)3* fell apart as they relaxed on the learned potential PET-MAD, so the simulation lets it split and rejoin with no saddle, beside any path that has one. DFT didn't test that.", "reaction_energy_eV": {"rev-vdW-DF2": -0.31, "r²SCAN+rVV10": -0.38, "optB88-vdW": -0.32, "RPBE": -0.43}}, {"step": "Al(CH3)2* + I* → Al(CH3)2I*", "rev-vdW-DF2": [0.15, 0.24, 8.8, 9.2, 9.6], "r²SCAN+rVV10": [0.19, 0.33, 7.8, 8.5, 8.9], "optB88-vdW": [0.16, 0.22, 9.0, 9.4, 9.7], "RPBE": [0.24, 0.31, 8.0, 8.6, 9.0], "bonds_at_the_saddle": "Al–I 3.06 Å"}, {"step": "Al(CH3)2I* → Al(CH3)2I(g)", "rev-vdW-DF2": [1.3, 1.3, 4.3, 6.5, 8.0], "r²SCAN+rVV10": [1.53, 1.53, 1.9, 4.5, 6.4], "optB88-vdW": [1.32, 1.32, 4.1, 6.4, 7.9], "RPBE": [0.41, 0.41, 13.0, 13.1, 13.1], "log10_prefactor": 17.9}]}]}, "competing_reactions": {"fastest_steps_of_each_reactant_and_ligand": {"CuI*": [{"step": "CuI* → Cu* + I*", "values": "as above"}, {"step": "Al(CH3)3* + CuI* → Al(CH3)3I* + Cu*", "note": "Its lowest proposed path had no saddle. Any further barrier is the height of a pose on that path over the lowest one. In DFT further bonds parted beyond its top.", "rev-vdW-DF2": [0.28, 0.28], "r²SCAN+rVV10": [0.44, 0.44, 8.6, 9.5, 10.2], "optB88-vdW": [0.22, 0.22, 11.5, 11.8], "RPBE": [0.06, 0.36, 8.8, 9.5, 10.1], "log10_prefactor": 13.4}, {"step": "CuI* + Al* → AlI* + Cu*", "rev-vdW-DF2": [0.1, 0.32, 9.1, 9.7, 10.1], "r²SCAN+rVV10": [0.23, 0.52, 6.9, 7.9, 8.6], "optB88-vdW": [0.05, 0.29, 9.4, 9.9], "RPBE": [-0.15, 0.26, 9.7, 10.2, 10.5], "bonds_at_the_saddle": "Cu–I 3.11 Å, I–Al 2.81 Å", "log10_prefactor": 12.5}, {"step": "CuI* → CuI(g)", "rev-vdW-DF2": [3.29, 3.29, -18.4, -12.5, -8.3], "r²SCAN+rVV10": [3.84, 3.84, -24.3, -17.3, -12.5], "optB88-vdW": [3.23, 3.23, -17.8, -12.0, -7.9], "RPBE": [2.54, 2.54, -10.5, -5.9, -2.8], "log10_prefactor": 16.4}], "Al(CH3)3*": [{"step": "Al(CH3)3* → Al(CH3)2* + CH3*", "rev-vdW-DF2": [-0.31, 0.02, 12.6, 12.6, 12.7], "r²SCAN+rVV10": [-0.38, 0.01, 12.7, 12.7, 12.7], "optB88-vdW": [-0.32, 0.01, 12.7, 12.7, 12.7], "RPBE": [-0.43, 0.01, 12.7, 12.7, 12.7], "bonds_at_the_saddle": "Al–C 2.79 Å", "log10_prefactor": 12.8}, {"step": "Al(CH3)3* + CuI* → Al(CH3)3I* + Cu*", "values": "as above"}, {"step": "Al(CH3)3* → Al(CH3)3(g)", "rev-vdW-DF2": [0.87, 0.87, 8.7, 10.1, 11.1], "r²SCAN+rVV10": [1.08, 1.08, 6.4, 8.3, 9.5], "optB88-vdW": [0.9, 0.9, 8.4, 9.9], "RPBE": [0.03, 0.03, 13.0, 13.1, 13.1], "log10_prefactor": 17.8}], "H2*": [{"step": "H2* → H2(g)", "rev-vdW-DF2": [0.04, 0.04, 11.5, 11.4, 11.4], "r²SCAN+rVV10": [0.04, 0.04, 11.6, 11.5, 11.4], "optB88-vdW": [0.06, 0.06, 11.4], "RPBE": [-0.01, 0.0, 12.1, 11.9, 11.7], "log10_prefactor": 11.8}, {"step": "H2* → 2 H*", "rev-vdW-DF2": [-0.45, 0.68, 3.5, 4.6, 5.3], "r²SCAN+rVV10": [-0.78, 0.42, 6.2, 6.8, 7.3], "optB88-vdW": [-0.41, 0.79, 2.3, 3.6, 4.5], "RPBE": [-0.34, 0.83, 2.0, 3.3, 4.3], "bonds_at_the_saddle": "H–H 1.23 Å", "log10_prefactor": 10.6}, {"step": "H2* + I* → HI* + H*", "rev-vdW-DF2": [1.23, 1.29, -2.7, -0.6, 1.0], "r²SCAN+rVV10": [1.26, 1.32, -3.1, -0.9, 0.7], "optB88-vdW": [1.26, 1.35, -3.4, -1.1, 0.5], "RPBE": [1.26, 1.36, -3.5, -1.2, 0.4], "bonds_at_the_saddle": "H–H 1.26 Å, H–I 1.77 Å", "log10_prefactor": 10.8}], "CH3*": [{"step": "CH3* → CH2* + H*", "rev-vdW-DF2": [0.57, 1.35, -0.9, 1.4, 3.0], "r²SCAN+rVV10": [0.5, 1.33, -0.6, 1.6, 3.2], "optB88-vdW": [0.6, 1.42, -1.6, 0.8, 2.5], "RPBE": [0.72, 1.47, -2.1, 0.4, 2.2], "bonds_at_the_saddle": "C–H 1.92 Å", "log10_prefactor": 13.3}, {"step": "CH3* → CH3(g)", "values": "as above"}]}, "the_precursor_alone": {"about": "One dose and purge of the precursor on the clean face at 400 °C, in rev-vdW-DF2's simulation.", "gases_given_off_less_taken_up_per_nm2": {"I2(g)": 77000, "[CuI]3(g)": -51000, "[CuI]4(g)": -210, "I(g)": 13, "AlI3(g)": 10, "[CuI]2(g)": -0.29, "CuI(g)": -0.16}, "left_on_each_nm2": {"Cu*": 6.5, "I*": 5.3, "CuI*": 0.45}, "doubt": "For its gases to leave at 400 °C, the model's crowding has to weaken their binding: I2's by at least 1.2 eV. On a real face they may stay, or react in another way.", "one_of_its_routes": "[CuI]3(g) → 3 Cu(s) + 3/2 I2(g)", "steps": [{"step": "[CuI]3(g) → 3 CuI*", "values": "as above"}, {"step": "CuI* → Cu* + I*", "times": "3", "values": "as above"}, {"step": "2 I* → I2(g)", "times": "3/2", "note": "No minimum was found for I2*, whose pieces stand for it.", "rev-vdW-DF2": [3.49, 3.49, -20.9, -14.6, -10.2], "r²SCAN+rVV10": [3.94, 3.94, -25.8, -18.6, -13.6], "optB88-vdW": [3.51, 3.51, -21.2, -14.9, -10.4], "RPBE": [2.81, 2.81, -13.7, -8.7, -5.1], "log10_prefactor": 16.0}, {"step": "Cu* → Cu(s)", "times": "3", "values": "as above"}]}, "by_thermodynamics": {"about": "Each reactant's most favourable overall reaction by itself or with the film, whatever its rate, among the calculated solids and this network's gases, by rev-vdW-DF2's free energy at 300 °C.", "[CuI]3": {"reaction": "4 CuAl2(s) + [CuI]3(g) → AlI3(s) + 7 CuAl(s)", "electronic energy, and free energy at 200, 300 and 400 °C with each gas at 1 bar, in eV": {"rev-vdW-DF2": [-4.59, -3.45, -3.22, -3.0], "r²SCAN+rVV10": [-5.38, -4.24, -4.02, -3.8], "optB88-vdW": [-4.88, -3.74, -3.52, -3.29], "RPBE": [-2.66, -1.52, -1.29, -1.07]}, "agreement": "The functionals agree on the sign at 300 °C, where they differ by up to 2.73 eV, or 91% of its mean size."}, "Al(CH3)3": {"reaction": "3 CuAl2(s) + Al(CH3)3(g) → Al4C3(s) + 3 CuAl(s) + 9/2 H2(g)", "electronic energy, and free energy at 200, 300 and 400 °C with each gas at 1 bar, in eV": {"rev-vdW-DF2": [-0.13, -2.18, -2.44, -2.7], "r²SCAN+rVV10": [-0.29, -2.34, -2.6, -2.87], "optB88-vdW": [-0.52, -2.57, -2.83, -3.1], "RPBE": [1.31, -0.74, -1.0, -1.27]}, "agreement": "The functionals agree on the sign at 300 °C, where they differ by up to 1.83 eV, or 83% of its mean size."}, "H2": "none"}, "decomposition_in_the_gas": {"method": "Single points in Gaussian bases in our DFT code, on PBE0-D3(BJ) structures, for the single steps that a search with the learned potential OrbMol-v2 found likeliest. Saddles have transition-state theory's rates, and bonds that break without one a ceiling, from rejoining at every collision. The rates are for 10 Pa of the vapour in 100 Pa of N2, and are forward ones alone, so less is lost where the products rejoin. Surfaces, chains and routes of several steps aren't counted, and can be far faster. Against 5 measured rates of silanes' and aluminium alkyls' eliminations at high pressure, the rates were off by a mean factor of 18.1 in ωB97M-V, 19.8 in PBE0-D3(BJ) and 86.0 in r²SCAN-D4. As free-energy barriers, in ωB97M-V, 8 differences between them of over 0.2 eV (0.68 on average) were 29% off, and 100% had the right sign. So ωB97M-V missed our pass mark (tenfold, with differences under 50% off and 85% right in sign). No transition metal's rate was checked, nor the slowing at low pressure. These rates aren't in the simulation.", "[CuI]3": {"fastest_at_400_°C": "CuI → Cu + I", "doubts": ["These are the rates of the route through single CuI alone, and neither the vapour's rate nor a ceiling on it: at 300 °C it's mostly oligomers, which may decompose far faster by themselves."], "log10 of the calculated channels' forward rate per second at 200, 300 and 400 °C": {"ωB97M-V": [-33.1, -24.8, -18.9], "PBE0-D3(BJ)": [-33.4, -25.0, -19.1], "r²SCAN-D4": [-36.4, -27.5, -21.3], "ωB97M(2)": [-36.5, -27.6, -21.3]}, "notes_on_the_results": {"doubts": ["The splitting of Cu2I2 or Cu3I3 or Cu4I4 isn't counted as decomposition. In ωB97M-V, under 0.1% of the formula units in 10 Pa are single CuI at 100 °C, and under 0.1% at 400 °C. The total lacks their reactions with each other, and the oligomers' own channels."]}}, "Al(CH3)3": {"fastest_at_400_°C": "Al(CH3)3 → Al(CH3)2 + CH3", "log10 of a ceiling on the calculated channels' forward rate per second at 200, 300 and 400 °C": {"ωB97M-V": [-21.6, -14.8, -9.9], "PBE0-D3(BJ)": [-18.9, -12.6, -8.1], "r²SCAN-D4": [-17.6, -11.4, -7.1], "ωB97M(2)": [-21.1, -14.3, -9.6], "CCSD(T)": [-20.3, -13.7, -9.0]}}, "H2": {"fastest_at_400_°C": "H2 → 2 H", "log10 of a ceiling on the calculated channels' forward rate per second at 200, 300 and 400 °C": {"ωB97M-V": [-39.8, -31.6, -25.8], "PBE0-D3(BJ)": [-38.0, -30.1, -24.5], "r²SCAN-D4": [-39.4, -31.3, -25.6], "ωB97M(2)": [-39.8, -31.6, -25.8], "CCSD(T)": [-40.2, -31.9, -26.1]}}}}, "simulated_growth": {"about": "Simulated every 25 °C. Growth is the metal's atoms a nm² in the last cycle, and counts from 0.15. It's unlimited, as in chemical vapour deposition, if it's over 30 or if a dose of the precursor by itself still deposits over a quarter as much after 200 to 1,900 s of it, on the shared steps, which lack any traps or routes that this cycle's add. That deposit may then still be changing, by tenfold or more. What one reactant deposits otherwise is named at about that share, and etching is a net loss of the metal. Such rates assume an endless supply of gas. Self-limited growth needn't be saturated, since the cycle may clear the residues that stop a reactant by itself. A window is where growth is self-limited, the metal's share of the deposit is within 9 at.% of the film's, the precursor doesn't go on depositing with its residues, and no foreign solid is named. One is named only if it's favoured at the end of every dose (in unlimited growth, of the precursor's), among the elements and the incomplete set of compounds, nearly all binary, that were calculated. The face also has to hold over one atom a nm² of each of its foreign elements, even if only in whole ligands, so a solid may be favoured within a window too. Of several, the one that gains most for each of its atoms is named, though another may be more stable. Where the cycles swing, and no solid passes that test in all of them, one that passes it in over half of them is named. All four functionals put every checked deposition from a halide, a carbonyl or RuO4 too far uphill, by about half of its enthalpy's mean size, so a lack of growth, or etching, may be false even where they agree.", "doubt": "For this halide the functionals may err downhill. rev-vdW-DF2's enthalpy of 1/4 [CuI]4(g) → Cu(s) + 1/2 I2(g) at 25 °C is 0.16 eV, 62% under ωB97M-V's 0.42 (which uses the metal's measured sublimation), and optB88-vdW's is near it. So their growth, above all by the precursor alone, may be false or begin too cold. Any metal from the precursor by itself grows at this compound face's rates, though it would soon cover the face, so such growth may be false. In rev-vdW-DF2 CuI's dose is over 10,000 times its vapour pressure at 50 to 175 °C, so it would probably just condense there. The model doesn't let it, so any growth there may be false. Near or below the simulated amounts of Cu* and I*, DFT's layers rebuild the face or react, so their saturation is unsure, and a real face may go on reacting.", "rev-vdW-DF2": {"outcomes": {"75 to 175 °C": "unlimited growth, off the film's composition, with solid CuI favoured", "200 to 625 °C": "unlimited growth, off the film's composition", "650 °C": "unlimited growth, off the film's composition; the co-reactant by itself, from the clean face, goes on depositing its own metal"}, "°C": [100, 150, 200, 250, 300, 350, 400], "Cu in a cycle": [19, 210, 1900, 11000, 44000, 130000, 150000], "Al in a cycle": [0, 0.081, 8.6, 100, 720, 3800, 15000], "Cu from the precursor alone": [14, 210, 1900, 11000, 44000, 130000, 150000]}, "r²SCAN+rVV10": {"outcomes": {"50 °C": "unlimited growth, off the film's composition, with solid C favoured", "75 to 200 °C": "unlimited growth, off the film's composition, with solid CuI favoured", "225 to 450 °C": "unlimited growth, off the film's composition", "475 to 500 °C": "unlimited growth, off the film's composition; the co-reactant by itself, from the clean face, goes on depositing its own metal", "525 to 600 °C": "unlimited growth; the co-reactant by itself, from the clean face, goes on depositing its own metal", "625 to 650 °C": "unlimited growth, off the film's composition; the co-reactant by itself, from the clean face, goes on depositing its own metal"}, "°C": [100, 150, 200, 250, 300, 350, 400], "Cu in a cycle": [75, 930, 7300, 37000, 140000, 240000, 240000], "Al in a cycle": [0, 3.0, 51, 510, 3200, 16000, 61000], "Cu from the precursor alone": [68, 920, 7300, 37000, 140000, 240000, 240000], "atoms from Al(CH3)3 alone, in one dose after a long exposure of the clean face": [0, 0.35, 7.8, 95, 680, 3700, 15000]}, "optB88-vdW": {"outcomes": {"50 to 75 °C": "self-limited growth, off the film's composition, with solid C favoured", "125 to 200 °C": "unlimited growth, off the film's composition, with solid CuI favoured", "225 to 650 °C": "unlimited growth, off the film's composition"}, "°C": [100, 150, 200, 250, 300, 350, 400], "Cu in a cycle": [7.9, 45, 430, 2700, 12000, 39000, 78000], "Al in a cycle": [0, 0, 0.081, 8.0, 96, 680, 3300], "Cu from the precursor alone": [1.9, 39, 430, 2800, 13000, 41000, 78000]}, "RPBE": {"°C": [100, 150, 200, 250, 300, 350, 400], "Cu in a cycle": [4.2, 4.2, 4.3, 6.9, 19, 29, 63], "Al in a cycle": [0, 0, 0, 0.36, 8.2, 17, 64], "Cu from the precursor alone": [0, 0.0066, 0.061, 0.38, 1.6, 5.8, 17], "atoms from Al(CH3)3 alone, in one dose after a long exposure of the clean face": [0, 0, 0, 0, 0.29, 3.4, 28], "where_the_layer_swings_from_cycle_to_cycle_so_that_the_last_ones'_mean_is_given": "500 °C"}, "rev-vdW-DF2, if every adsorbate crowds every other": {"50 to 175 °C": "unlimited growth, off the film's composition, with solid CuI favoured", "200 to 650 °C": "unlimited growth, off the film's composition"}, "rev-vdW-DF2, if a metal atom can join or leave the film with one halogen, as at a kink": {"50 °C": "self-limited growth, off the film's composition, with solid C favoured", "75 to 175 °C": "unlimited growth, off the film's composition, with solid CuI favoured", "200 to 625 °C": "unlimited growth, off the film's composition", "650 °C": "unlimited growth, off the film's composition; the co-reactant by itself, from the clean face, goes on depositing its own metal"}}, "one_simulated_cycle": {"about": "Cycle 100 of rev-vdW-DF2's simulation at 50 °C, on each nm². Only the largest amounts are given.", "doses": [{"dose": "[CuI]3", "gases_given_off_less_taken_up": {"CH3(g)": 1.9, "[CuI]3(g)": -0.62, "[CuI]4(g)": -0.017, "I2(g)": 0.0094}, "left_after_its_purge": {"Cu*": 6.5, "CH3*": 5.2, "I*": 2.4, "H*": 0.5, "Al(CH3)3I*": 0.052}, "change_in_solids": {"Cu(s)": 1.9}}, {"dose": "Al(CH3)3", "gases_given_off_less_taken_up": {"Al(CH3)2I(g)": 1.9, "Al(CH3)3(g)": -1.4, "[Al(CH3)3]2(g)": -0.28}, "left_after_its_purge": {"CH3*": 7.2, "Cu*": 6.5, "H*": 0.51, "I*": 0.38, "Al(CH3)3I*": 0.11}, "change_in_solids": {}}, {"dose": "H2", "gases_given_off_less_taken_up": {"Al(CH3)3(g)": 0.055}, "left_after_its_purge": {"CH3*": 7.1, "Cu*": 6.5, "H*": 0.51, "I*": 0.44, "Al(CH3)3I*": 0.052}, "change_in_solids": {}}]}, "simulated_window_up_to_400_°C": {"rev-vdW-DF2": "none", "r²SCAN+rVV10": "none", "optB88-vdW": "none", "RPBE": "none", "agreement": "No functional has one.", "rev-vdW-DF2, if every adsorbate crowds every other": "none", "rev-vdW-DF2, if a metal atom can join or leave the film with one halogen, as at a kink": "none", "self-limited growth, without the window's other conditions": {"rev-vdW-DF2": "50 °C", "r²SCAN+rVV10": "none", "optB88-vdW": "50 to 100 °C", "RPBE": "50 to 350 °C"}}}